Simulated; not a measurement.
{"material": "amorphous Nb₀.₈Ta₀.₂O₂.₅ on GaN", "family": "amorphous insulators on GaN and silicon carbide", "design": {"channel": "GaN", "host": "Nb", "guest": "Ta", "share": 0.2, "nitrogen": 0}, "what": "one cell of amorphous Nb₀.₈Ta₀.₂O₂.₅", "formula": "Nb24Ta6O75", "method": "Quenched from the melt with the learned potential PET-MAD, which also gave the vibrations, and relaxed with its cell in r²SCAN (our DFT code). The gap with vibrations is from one snapshot, so its difference from the gap at rest is noisy. A gap is at Γ. It passes over one filled level for every 20 anions, and up to as many empty ones that are spread over fewer than ten atoms. Our DFT code is version 0.2.0, and VASP is version 6.6.1, in our patched build r10. PET-MAD gives forces in two ways, as the gradient of its energy and by a quicker direct prediction, which needn't agree with it. This cell was quenched with the gradient, and the glasses in the method's own check against measurements with the direct forces. The optical permittivity is from r²SCAN in VASP.", "check_against_measurements": {"summary": "Barriers for holes were compared with 18 photoemission values from three groups, mostly of simple oxides on GaN. A change of insulator within one group's values was 0.63 eV off, against 1.03 eV for predicting no change, but among the metal oxides alone it was hardly better than predicting no change. Barriers for electrons failed the same check (1.6 eV off, no better than no change), and oxynitrides, the interface's own dipole and the other properties are unchecked.", "properties": {"barrier for holes": {"bar": "missed, with an error in a change of 0.63 eV, where 0.5 was allowed and predicting no change gives 1.03", "least_change_taken_as_resolved": "0.65 eV"}}, "failed": {"barrier for electrons": "an error in a change of 1.63 eV, against a bar of 0.50 and 1.60 for predicting no change"}}, "known_limit": "Against 12 measured cases on GaN and SiC, ten of this method's conduction edges were within about 0.8 eV, as often high as low. MgO's was about 3 eV too low, and that of an oxide of Al and Ti 1.5 eV too high. So a change in the barrier for electrons between insulators was no better than predicting none.", "caveats": ["By our own rule, a cell is partly crystallised if its cations' strongest Bragg peak is over half a perfect crystal's. Glassy ones have 0.15 to 0.4 of it, and some lie between.", "The hybrid's gaps of these glasses can miss those of real films by about 2 eV either way. Silica's is 9.9 eV against a measured 8.9 (Afanas'ev and Stesmans, 2000), and MgO's barriers on GaN are 2.3 eV for holes and 0.1 for electrons, against a measured 1.2 and 2.8 (Supardan and colleagues, 2019)."], "quench_ps": 13.8, "partly_crystallised": false, "density_g_cm3": 4.408, "optical_permittivity_zz": 4.213, "gap_ev": {"r2scan": 3.396, "hse06": 4.421, "dielectric_dependent_pbe0": 5.071, "dielectric_dependent_pbe0_with_vibrations": 4.619}, "cations": {"Nb": {"anions_around": 5.25, "median_bond_angstrom": 1.929}, "Ta": {"anions_around": 5.667, "median_bond_angstrom": 1.948}}, "largest_force_left_ev_angstrom": 0.042, "structure_from_learned_potential": {"lattice_angstrom": [[12.035, 0.0, 0.0], [0.0, 12.035, 0.0], [0.0, 0.0, 12.035]], "sites_fractional": [["Nb", 0.7981, 0.0528, 0.5766], ["O", 0.4878, 0.8426, 0.1249], ["Nb", 0.3028, 0.3546, 0.1168], ["O", 0.5568, 0.1187, 0.0118], ["Nb", 0.0359, 0.0975, 0.4347], ["O", 0.7217, 0.5533, 0.2463], ["O", 0.9039, 0.8296, 0.0089], ["Nb", 0.2024, 0.7183, 0.4818], ["O", 0.143, 0.7898, 0.3538], ["O", 0.4216, 0.7005, 0.9727], ["Ta", 0.5046, 0.8317, 0.9675], ["O", 0.0651, 0.4458, 0.9091], ["O", 0.1295, 0.5785, 0.452], ["O", 0.4779, 0.939, 0.6565], ["O", 0.823, 0.3758, 0.8051], ["O", 0.7007, 0.0477, 0.4648], ["O", 0.9128, 0.1755, 0.3868], ["Nb", 0.6563, 0.6724, 0.3263], ["O", 0.1805, 0.0561, 0.1739], ["O", 0.0782, 0.7643, 0.5734], ["O", 0.5853, 0.2917, 0.7643], ["Nb", 0.0495, 0.8532, 0.9744], ["O", 0.0666, 0.3508, 0.3771], ["Nb", 0.6987, 0.0853, 0.9992], ["Nb", 0.0073, 0.7082, 0.7011], ["O", 0.1588, 0.2841, 0.102], ["Ta", 0.7275, 0.6368, 0.5743], ["O", 0.2329, 0.4787, 0.2587], ["O", 0.1646, 0.7328, 0.9806], ["O", 0.2745, 0.2683, 0.7254], ["O", 0.009, 0.971, 0.338], ["O", 0.546, 0.8073, 0.346], ["O", 0.9728, 0.147, 0.1788], ["O", 0.432, 0.1405, 0.8243], ["Nb", 0.1507, 0.1846, 0.7013], ["O", 0.3472, 0.1051, 0.6076], ["O", 0.4785, 0.5741, 0.6607], ["Ta", 0.4192, 0.7915, 0.2604], ["Nb", 0.3845, 0.5418, 0.2921], ["O", 0.5091, 0.7651, 0.7992], ["O", 0.0608, 0.004, 0.9778], ["O", 0.3353, 0.6916, 0.3721], ["Nb", 0.282, 0.6389, 0.0101], ["Nb", 0.7302, 0.2629, 0.7591], ["O", 0.7911, 0.2012, 0.6254], ["Nb", 0.3752, 0.6744, 0.7342], ["O", 0.2918, 0.6653, 0.6015], ["O", 0.4575, 0.1244, 0.3688], ["Nb", 0.3815, 0.1068, 0.9754], ["O", 0.7673, 0.1815, 0.0984], ["O", 0.51, 0.6311, 0.25], ["O", 0.2323, 0.1256, 0.964], ["O", 0.6815, 0.4871, 0.6073], ["O", 0.0787, 0.5921, 0.7362], ["Nb", 0.1387, 0.9198, 0.2673], ["O", 0.0247, 0.8141, 0.8205], ["O", 0.8429, 0.3607, 0.2431], ["O", 0.1893, 0.0704, 0.3765], ["O", 0.3092, 0.8259, 0.7473], ["O", 0.6964, 0.1863, 0.3113], ["Ta", 0.0901, 0.1451, 0.0696], ["O", 0.3996, 0.948, 0.9478], ["O", 0.3175, 0.9124, 0.2798], ["O", 0.5548, 0.1593, 0.5877], ["Nb", 0.8505, 0.5064, 0.1539], ["Nb", 0.3051, 0.9517, 0.6535], ["O", 0.2633, 0.8804, 0.5294], ["O", 0.7373, 0.9594, 0.6822], ["O", 0.2622, 0.4877, 0.0363], ["O", 0.7347, 0.7798, 0.2318], ["O", 0.3905, 0.0809, 0.1397], ["Nb", 0.0951, 0.4832, 0.3319], ["O", 0.5953, 0.6052, 0.4622], ["Nb", 0.324, 0.1062, 0.2751], ["Nb", 0.526, 0.4678, 0.5516], ["O", 0.9851, 0.5372, 0.2284], ["Nb", 0.96, 0.3518, 0.8994], ["O", 0.8595, 0.6551, 0.6585], ["Nb", 0.5879, 0.1819, 0.4316], ["O", 0.6115, 0.9341, 0.8735], ["O", 0.7331, 0.9509, 0.0692], ["O", 0.6492, 0.7526, 0.9935], ["Ta", 0.5977, 0.8794, 0.7257], ["O", 0.5841, 0.3326, 0.4529], ["O", 0.9846, 0.2177, 0.9746], ["Ta", 0.8369, 0.2115, 0.242], ["O", 0.0883, 0.8544, 0.1403], ["O", 0.3024, 0.2529, 0.2558], ["O", 0.7534, 0.1457, 0.859], ["O", 0.9481, 0.017, 0.5465], ["O", 0.4268, 0.4302, 0.1931], ["O", 0.3835, 0.274, 0.0219], ["O", 0.1804, 0.0284, 0.7248], ["Nb", 0.4343, 0.2118, 0.6849], ["O", 0.1038, 0.1834, 0.5524], ["O", 0.0341, 0.2534, 0.7704], ["Nb", 0.7665, 0.79, 0.0817], ["O", 0.781, 0.6855, 0.4362], ["O", 0.6526, 0.7564, 0.6369], ["O", 0.834, 0.6418, 0.0793], ["O", 0.3218, 0.6763, 0.1609], ["O", 0.4183, 0.4839, 0.4285], ["O", 0.3017, 0.5981, 0.8382], ["O", 0.8682, 0.42, 0.0286], ["O", 0.4407, 0.3579, 0.6193]]}, "structure_after_r2scan": {"lattice_angstrom": [[11.854, 0.128, 0.121], [0.128, 11.739, -0.473], [0.121, -0.473, 12.246]], "sites_fractional": [["Nb", 0.8045, 0.0575, 0.5669], ["O", 0.4869, 0.8316, 0.1296], ["Nb", 0.3089, 0.3612, 0.1128], ["O", 0.5671, 0.1321, 0.9991], ["Nb", 0.0414, 0.1516, 0.4271], ["O", 0.7115, 0.5626, 0.2248], ["O", 0.8793, 0.8674, 0.0263], ["Nb", 0.194, 0.7292, 0.4873], ["O", 0.1284, 0.816, 0.3774], ["O", 0.4386, 0.6957, 0.9736], ["Ta", 0.5366, 0.8246, 0.9719], ["O", 0.0491, 0.4643, 0.938], ["O", 0.1212, 0.5765, 0.4451], ["O", 0.4824, 0.9409, 0.6571], ["O", 0.8199, 0.3748, 0.8194], ["O", 0.7062, 0.0479, 0.4555], ["O", 0.8899, 0.1985, 0.3899], ["Nb", 0.649, 0.6881, 0.3269], ["O", 0.1792, 0.0531, 0.1716], ["O", 0.0742, 0.7622, 0.5947], ["O", 0.5767, 0.2811, 0.7829], ["Nb", 0.0387, 0.8453, 0.9907], ["O", 0.0774, 0.3182, 0.3767], ["Nb", 0.6971, 0.0574, 0.9921], ["Nb", 0.005, 0.686, 0.7081], ["O", 0.1619, 0.2918, 0.1044], ["Ta", 0.7349, 0.6282, 0.5553], ["O", 0.2315, 0.4813, 0.2564], ["O", 0.173, 0.743, 0.9847], ["O", 0.2863, 0.2889, 0.7426], ["O", 0.9983, 0.0074, 0.3331], ["O", 0.538, 0.8111, 0.3525], ["O", 0.9812, 0.1649, 0.1835], ["O", 0.4244, 0.1205, 0.8138], ["Nb", 0.1657, 0.2003, 0.6999], ["O", 0.3333, 0.1184, 0.6115], ["O", 0.4834, 0.5863, 0.6495], ["Ta", 0.4105, 0.7925, 0.2529], ["Nb", 0.3844, 0.5404, 0.3046], ["O", 0.5159, 0.7711, 0.7993], ["O", 0.0667, 0.9922, 0.9799], ["O", 0.3201, 0.6916, 0.3687], ["Nb", 0.2945, 0.6438, 0.0035], ["Nb", 0.7283, 0.2548, 0.7799], ["O", 0.7795, 0.2042, 0.6368], ["Nb", 0.3755, 0.6864, 0.7296], ["O", 0.2896, 0.6746, 0.5975], ["O", 0.4516, 0.1098, 0.363], ["Nb", 0.3913, 0.1015, 0.9656], ["O", 0.7817, 0.1261, 0.1027], ["O", 0.5033, 0.6301, 0.2538], ["O", 0.2381, 0.1155, 0.9681], ["O", 0.6868, 0.4794, 0.5896], ["O", 0.0823, 0.5645, 0.7212], ["Nb", 0.1237, 0.9305, 0.2745], ["O", 0.0001, 0.7773, 0.8456], ["O", 0.8176, 0.3575, 0.2378], ["O", 0.185, 0.0903, 0.3729], ["O", 0.3095, 0.8417, 0.7531], ["O", 0.6818, 0.1696, 0.2965], ["Ta", 0.0959, 0.1481, 0.0698], ["O", 0.4289, 0.9405, 0.9487], ["O", 0.3064, 0.9163, 0.2788], ["O", 0.545, 0.1584, 0.5813], ["Nb", 0.8464, 0.5005, 0.1595], ["Nb", 0.3083, 0.964, 0.6606], ["O", 0.2642, 0.8842, 0.538], ["O", 0.7432, 0.9575, 0.6628], ["O", 0.2789, 0.4891, 0.0281], ["O", 0.7275, 0.7881, 0.2303], ["O", 0.3982, 0.0757, 0.1298], ["Nb", 0.097, 0.4626, 0.3358], ["O", 0.6007, 0.5964, 0.4499], ["Nb", 0.3251, 0.1063, 0.2606], ["Nb", 0.5305, 0.464, 0.5443], ["O", 0.9827, 0.5096, 0.2461], ["Nb", 0.9616, 0.3533, 0.9062], ["O", 0.8666, 0.6349, 0.6397], ["Nb", 0.5841, 0.1659, 0.4221], ["O", 0.6442, 0.9289, 0.8648], ["O", 0.6599, 0.9195, 0.0609], ["O", 0.6684, 0.7134, 0.9827], ["Ta", 0.6062, 0.88, 0.7194], ["O", 0.5788, 0.3227, 0.447], ["O", 0.9922, 0.2177, 0.9763], ["Ta", 0.8304, 0.2046, 0.2441], ["O", 0.0662, 0.85, 0.1525], ["O", 0.308, 0.257, 0.247], ["O", 0.7635, 0.1368, 0.8655], ["O", 0.958, 0.0543, 0.5369], ["O", 0.4322, 0.4279, 0.1939], ["O", 0.3899, 0.2709, 0.0143], ["O", 0.1766, 0.0439, 0.7308], ["Nb", 0.4403, 0.2204, 0.6911], ["O", 0.1092, 0.2132, 0.559], ["O", 0.0449, 0.27, 0.7775], ["Nb", 0.7709, 0.7721, 0.0831], ["O", 0.782, 0.69, 0.4237], ["O", 0.658, 0.7485, 0.6305], ["O", 0.871, 0.6451, 0.0932], ["O", 0.3181, 0.6874, 0.1558], ["O", 0.4108, 0.4796, 0.4334], ["O", 0.3049, 0.6097, 0.8303], ["O", 0.8473, 0.4112, 0.0324], ["O", 0.4528, 0.3644, 0.6272]]}, "run_times": ["r²SCAN and HSE06 on the channel's crystal in our DFT code (4 atoms): 11 s on 16 vCPUs (Intel Xeon).", "melt and quench of the insulator on the channel with PET-MAD, 10 runs (282 atoms): 651 to 2,253 s each on 16 vCPUs (AMD EPYC, Intel Xeon).", "r²SCAN relaxation of the stack in our DFT code, 10 runs (372 atoms): 413 to 1,036 s each on 16 vCPUs (AMD EPYC, Intel Xeon).", "melt, quench and vibrations of the glass with PET-MAD, on its energy's gradient, 6 runs (105 atoms): 2,993 to 3,252 s each on 4 vCPUs (AMD EPYC).", "r²SCAN relaxation of the glass in our DFT code, 6 runs (105 atoms): 166 to 667 s each on 16 vCPUs (AMD EPYC, Intel Xeon).", "levels of the glass in our DFT code, once with HSE06 and twice with dielectric-dependent PBE0, 6 runs (105 atoms): 359 to 580 s each on 16 vCPUs (AMD EPYC, Intel Xeon)."]}